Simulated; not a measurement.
{"formula": "Ca2Rh4Sn3Ge", "space_group": "P-4m2", "property": "optical response and colour of a metal", "method": {"name": "r²SCAN", "program": "dft", "known_error": "In our tests on 21 metals, its reflectance near 633 nm missed the measured one by 4 percentage points in the median, but by 19 to 28 in copper, TiN and AuAl₂, and in an earlier test by 38 in VN."}, "notes": ["The spectrum is that of independent particles, without local fields or spin–orbit coupling. The free electrons' damping isn't calculated, but taken as 0.1 eV. The transitions between bands are smeared by 0.1 eV, and their lifetimes, which would smooth peaks and dips, are left out.", "A reflectance is a flat surface's at normal incidence, and the colour is that of its mirror reflection in daylight. They and ε are means over polarisations. The film is free-standing and has that mean ε, and the sunlight is AM1.5G. The sphere is far smaller than the wavelength, and a value for a range is a mean over photon energy.", "The lowest plasmon is taken as the first energy at which ε₁ rises through zero with an ε₂ under 2, or under 5 if that zero is sharp. The strongest peak of energy loss can lie far higher. Over 8 eV ε₁ often grazes zero, so the plasmon can be many eV wide, and another zero could have counted. Its energy hasn't been tested against measurement."], "values": {"unscreened_plasma_energy_of_free_electrons_eV": 3.91, "least_unscreened_plasma_energy_over_polarisations_eV": 2.69, "polarisation_of_plasmon_and_onset": "across c", "lowest_plasmon_eV": 12.38, "interband_onset_eV": null, "reflectance_percent": {"450 nm": 48, "550 nm": 54, "633 nm": 63, "650 nm": 65}, "permittivity_at_633_nm": {"ε1": -7.7, "ε2": 11}, "interband_ε2": {"0.5 eV": 96, "0.75 eV": 47, "1 eV": 39, "1.25 eV": 27, "1.5 eV": 23, "2 eV": 11, "3 eV": 7.3, "5 eV": 5.7}, "plasmonic_quality_−ε1/ε2_at_633_nm": 0.7, "colour_CIELAB": {"L*": 79, "a*": 2, "b*": 7, "C*": 8}, "sunlight_absorbed_by_an_opaque_piece_percent": 37, "daylight_through_a_10_nm_film_percent": 37, "width_of_hyperbolic_range_eV": 0.0, "absorption_of_a_small_sphere_in_water_um2_per_um3": {"400 to 700 nm": 28, "700 to 1350 nm": 5.0}, "mean_interband_ε2_from_800_to_2500_nm": 41}, "structure": {"cell": {"a": 4.399, "c": 10.611}, "sites": [["Ca", "2g", 0, 0.5, 0.2511], ["Rh", "1a", 0, 0, 0], ["Rh", "1b", 0.5, 0.5, 0], ["Rh", "2g", 0, 0.5, 0.6238], ["Sn", "1c", 0.5, 0.5, 0.5], ["Sn", "2g", 0, 0.5, 0.8687], ["Ge", "1d", 0, 0, 0.5]], "relaxed_in": "r²SCAN", "starting_structure": "a calculated one from the Alexandria database"}, "ground_state": {"method": "r²SCAN", "program": "dft", "energy_above_hull_meV_per_atom": 58, "magnetic_order": "none"}, "notes_on_the_results": {"notes": ["The free electrons' plasma energy is 3.91 eV (4.4 across c and 2.7 along c). The plasmon is given for light polarised across c, where the crystal conducts best. That polarisation's ε₁ first rises through zero at 3.82 eV, but with an ε₂ of 5.3 that is too damped to count as a plasmon. The lowest zero that is sharp, or has little loss, is the plasmon at 12.38 eV.", "For light polarised across c, the ε₂ of the transitions between bands is already over 1 at 0.3 eV, the lowest energy that is looked at, so no onset is given. A clear window, in which it stays under 1 just above the plasmon, is looked for only where the plasmon lies under 5 eV.", "At 633 nm, by axis, ε is −6.6 + 12i across c and −9.9 + 8.1i along c. Depending on the polarisation, it reflects 59% across c and 70% along c, a contrast of 11 points.", "The absorption of a small sphere of it in water has no strong, clear peak between 0.5 and 5 eV, but rises to 57 μm² per μm³ by 5 eV. The sphere's plasmon needs ε₁ near −3.5 and a small ε₂.", "From 4.80 eV to 5.79 eV, ε₁ is negative for one polarisation and positive for another, and that is the widest of several such stretches. But to count as hyperbolic it has to be larger in size than ε₂ in both, and no such range is 0.05 eV wide. Within that stretch it comes nearest at 5.28 eV, where ε is 2.5 + 5.7i across c and −1.4 + 5.6i along c."]}, "run_times": {"this_property": ["r²SCAN single point with independent-particle optics (10 atoms, 294 k-points, 147-point k-mesh for the optics, 165 bands, k·p interpolation between the k-points): 97 s on 4 vCPUs (AMD EPYC)."]}}